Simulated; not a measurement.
{"formula": "C8H10CuNS", "space_group": "R3", "property": "band gap", "method": {"name": "HSE06, without phonons or spin–orbit coupling, but for the values that name the coupling", "program": "dft", "known_error": ""}, "notes": ["HSE06's band edges were sought on its k-mesh, at points where the ground state's bands lie at or near their edges, and where its own levels pointed to a narrower gap. So a place that symmetry doesn't fix is usually taken from those bands, and is only rough.", "Coordinates of k are in the reciprocal axes of the conventional cell."], "values": {"band_gap_eV": 3.45, "gap_type": "indirect", "valence_top_at": "near k = (1, 0, 0.08)", "conduction_bottom_at": "zone-boundary point k = (0, 1, 0.5)", "least_direct_gap_eV": 3.63, "least_direct_gap_at": "near k = (0, 1, 0.33)", "band_gap_with_spin_orbit_eV": 3.42}, "structure": {"cell": {"a": 18.023, "c": 6.561}, "sites": [["N", "9b", 0.0087, 0.158, -0.0009], ["H", "9b", -0.005, 0.0695, 0.7726], ["H", "9b", 0.017, 0.7533, 0.6503], ["H", "9b", 0.0366, 0.1751, 0.6788], ["H", "9b", 0.0421, 0.266, 0.1823], ["H", "9b", 0.0589, 0.5498, 0.0468], ["H", "9b", 0.0441, 0.4356, 0.5826], ["H", "9b", 0.0469, 0.8973, 0.8285], ["H", "9b", 0.0669, 0.5295, 0.719], ["H", "9b", 0.0667, 0.6928, 0.922], ["H", "9b", 0.1276, 0.3947, 0.3821], ["Cu", "9b", 0.0284, 0.0934, 0.2496], ["C", "9b", 0.0106, 0.5277, 0.165], ["C", "9b", 0.0166, 0.5842, 0.3171], ["C", "9b", 0.0372, 0.1369, 0.808], ["C", "9b", 0.0627, 0.2506, 0.0398], ["C", "9b", 0.1103, 0.7322, 0.8029], ["C", "9b", 0.1665, 0.3897, 0.5016], ["C", "9b", 0.1982, 0.4506, 0.657], ["C", "9b", 0.1951, 0.7499, 0.8094], ["S", "9b", 0.1487, 0.1046, 0.3504]], "relaxed_in": "r²SCAN+rVV10", "starting_structure": "a measured one from the Crystallography Open Database"}, "ground_state": {"method": "r²SCAN+rVV10", "program": "dft", "energy_above_hull_meV_per_atom": 170, "band_gap_eV": 2.29, "magnetic_order": "none"}, "notes_on_the_results": {"notes": ["The gap with spin–orbit coupling is HSE06's, less the 0.03 eV that the coupling takes from the gap in r²SCAN on this structure.", "The remaining notes are on the crystal's structure and ground state.", "Its volume ends 6% smaller than in the measured structure from which it began. The calculation leaves out thermal and zero-point expansion."]}, "run_times": {"this_property": ["HSE06 single point with band energies (63 atoms, 16 k-points, bands at 3 k-points): 2.8 min on 16 vCPUs (Intel Xeon).", "r²SCAN single point, 2 runs (63 atoms): 13 s (16 k-points) and 16 s (56 k-points) on 16 vCPUs.", "r²SCAN single point with band energies, 3 runs (63 atoms, 16 k-points): from 27 s (bands at 19 k-points) to 47 s (bands at 36 k-points) on 16 vCPUs (Intel Xeon), summing to 1.9 min.", "r²SCAN+SOC single point with band energies (63 atoms, 16 k-points, with a search for the band edges over many further k-points): 2.5 min on 16 vCPUs (Intel Xeon).", "Together these used 2.1 vCPU-hours.", "Of these, the runs added for a study of the band edges with spin–orbit coupling (methods run: r²SCAN, r²SCAN+SOC) used 79 vCPU-minutes.", "A calculation may also rest on runs that weren't added for it."]}}